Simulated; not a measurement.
{"series": "Ions by the loss of Me from TaMeₙ, in the gas", "what_changes": "the number of Me ligands, n", "about": "These values are gathered from the members' own records, and the series may have further members that aren't given here. A pair of members is compared in the methods that have both. The methods disagree on it if two put it in opposite orders, each by more than any stated margin, and it's otherwise too close to tell if one is within that margin. Signs are counted likewise. A percentage is null where the mean size is within the margin. Agreement between methods doesn't show that they're right.", "quantities": [{"quantity": "the threshold at 0 K of dissociative attachment, with the electron on what is lost, in eV", "methods_and_checks": ["A threshold is the least energy that an electron has to bring for the parts at rest, with no barrier or resonance calculated, and a negative one means that the step gives out energy. Single points in PySCF, in a triple-zeta basis with diffuse functions (quadruple zeta for CCSD(T)), on ωB97X-D3(BJ) structures, with a shared spin–orbit shift and, unless the value is vertical, zero-point energy. A member may never have been made. Each ion has the lowest form that any start reached. Other isomers weren't searched for, and may lie lower. Thresholds of attachment aren't checked against measurements."], "members": [{"member": "e⁻ + TaMe → Ta + CH3⁻", "note": "One determinant may give only part of the spin–orbit lowering of the free Ta, so thresholds that produce it may be too high.", "ωB97M-V": 2.42, "PBE0-D3(BJ)": 2.61, "r²SCAN-D4": 2.62, "B2GP-PLYP-D3(BJ)": 2.52, "CCSD(T)": 2.39}, {"member": "e⁻ + TaMe2 → TaMe + CH3⁻", "note": "In the reference determinant of CCSD(T), TaMe2 is a mixture of spins (⟨S²⟩ is 1.10, against 0.75 for a pure doublet), which makes CCSD(T) and B2GP-PLYP-D3(BJ) less sure.", "ωB97M-V": 3.0, "PBE0-D3(BJ)": 3.21, "r²SCAN-D4": 3.36, "B2GP-PLYP-D3(BJ)": 3.07, "CCSD(T)": 2.91}, {"member": "e⁻ + TaMe3 → TaMe2 + CH3⁻", "note": "The triplet of TaMe3 lies too close to its singlet to be sure of its spin. In ωB97M-V, TaMe3 is a mixture of spins (⟨S²⟩ is 0.27, against 0.00 for a pure singlet), and no energy is corrected for that. Its own record has more doubts.", "ωB97M-V": 3.06, "PBE0-D3(BJ)": 3.18, "r²SCAN-D4": 3.12, "B2GP-PLYP-D3(BJ)": 3.16, "CCSD(T)": 3.05}, {"member": "e⁻ + TaMe4 → TaMe3 + CH3⁻", "note": "TaMe4 keeps 1 imaginary mode, of up to 132i cm⁻¹, which pushing the atoms that way didn't remove. The triplet of TaMe3 lies too close to its singlet to be sure of its spin. Its own record has more doubts.", "ωB97M-V": 3.01, "PBE0-D3(BJ)": 3.14, "r²SCAN-D4": 3.03, "B2GP-PLYP-D3(BJ)": 3.09, "CCSD(T)": 2.94}, {"member": "e⁻ + TaMe5 → TaMe4 + CH3⁻", "note": "TaMe4 keeps 1 imaginary mode, of up to 132i cm⁻¹, which pushing the atoms that way didn't remove.", "ωB97M-V": 2.3, "PBE0-D3(BJ)": 2.39, "r²SCAN-D4": 2.38, "B2GP-PLYP-D3(BJ)": 2.45, "CCSD(T)": 2.36}], "agreement": {"margin": 0.05, "all methods": {"on_each_member's_sign": {"agree": 5, "disagree": 0}, "on_each_pair's_order": {"agree": 6, "disagree": 1, "too_close_to_tell": 3}}, "PBE0-D3(BJ) against ωB97M-V": {"on_each_member's_sign": {"agree": 5, "disagree": 0}, "on_each_pair's_order": {"agree": 7, "disagree": 0, "too_close_to_tell": 3}, "mean_difference": 0.148, "mean_absolute_difference_as_percent_of_the_mean_size": 5.4, "mean_absolute_difference_in_changes_between_members_as_percent_of_their_mean_size": 14.7}, "r²SCAN-D4 against ωB97M-V": {"on_each_member's_sign": {"agree": 5, "disagree": 0}, "on_each_pair's_order": {"agree": 7, "disagree": 1, "too_close_to_tell": 2}, "mean_difference": 0.144, "mean_absolute_difference_as_percent_of_the_mean_size": 5.2, "mean_absolute_difference_in_changes_between_members_as_percent_of_their_mean_size": 38.9}, "B2GP-PLYP-D3(BJ) against ωB97M-V": {"on_each_member's_sign": {"agree": 5, "disagree": 0}, "on_each_pair's_order": {"agree": 8, "disagree": 0, "too_close_to_tell": 2}, "mean_difference": 0.1, "mean_absolute_difference_as_percent_of_the_mean_size": 3.6, "mean_absolute_difference_in_changes_between_members_as_percent_of_their_mean_size": 8.5}, "CCSD(T) against ωB97M-V": {"on_each_member's_sign": {"agree": 5, "disagree": 0}, "on_each_pair's_order": {"agree": 7, "disagree": 0, "too_close_to_tell": 3}, "mean_difference": -0.028, "mean_absolute_difference_as_percent_of_the_mean_size": 1.9, "mean_absolute_difference_in_changes_between_members_as_percent_of_their_mean_size": 17.1}}}, {"quantity": "the threshold at 0 K of dissociative ionisation, in eV", "methods_and_checks": ["A threshold is the least energy that an electron has to bring for the parts at rest, with no barrier or resonance calculated, and a negative one means that the step gives out energy. Single points in PySCF, in a triple-zeta basis with diffuse functions (quadruple zeta for CCSD(T)), on ωB97X-D3(BJ) structures, with a shared spin–orbit shift and, unless the value is vertical, zero-point energy. A member may never have been made. Each ion has the lowest form that any start reached. Other isomers weren't searched for, and may lie lower. The check that follows covers only the members that are marked as within it. On 16 measured thresholds of dissociative ionisation (of halomethanes, three hydrides and three carbonyls), ωB97M-V is off by a mean of 0.25 eV (2.1%), which passes the limit of 3% that was set beforehand, as do its trends."], "members": [{"member": "e⁻ + TaMe → Ta⁺ + CH3 + 2 e⁻", "note": "One determinant may give only part of the spin–orbit lowering of the free Ta⁺, so thresholds that produce it may be too high.", "ωB97M-V": 10.18, "PBE0-D3(BJ)": 9.93, "r²SCAN-D4": 9.74, "B2GP-PLYP-D3(BJ)": 10.09, "CCSD(T)": 10.08}, {"member": "e⁻ + TaMe2 → TaMe⁺ + CH3 + 2 e⁻", "note": "In the reference determinant of CCSD(T), TaMe2 is a mixture of spins (⟨S²⟩ is 1.10, against 0.75 for a pure doublet), which makes CCSD(T) and B2GP-PLYP-D3(BJ) less sure.", "ωB97M-V": 10.05, "PBE0-D3(BJ)": 9.83, "r²SCAN-D4": 9.81, "B2GP-PLYP-D3(BJ)": 9.9, "CCSD(T)": 9.95}, {"member": "e⁻ + TaMe3 → TaMe2⁺ + CH3 + 2 e⁻", "note": "The triplet of TaMe3 lies too close to its singlet to be sure of its spin. In ωB97M-V, TaMe3 is a mixture of spins (⟨S²⟩ is 0.27, against 0.00 for a pure singlet), and no energy is corrected for that.", "ωB97M-V": 9.77, "PBE0-D3(BJ)": 9.57, "r²SCAN-D4": 9.49, "B2GP-PLYP-D3(BJ)": 9.64, "CCSD(T)": 9.77}, {"member": "e⁻ + TaMe4 → TaMe3⁺ + CH3 + 2 e⁻", "note": "TaMe4 keeps 1 imaginary mode, of up to 132i cm⁻¹, which pushing the atoms that way didn't remove.", "ωB97M-V": 9.28, "PBE0-D3(BJ)": 9.12, "r²SCAN-D4": 8.95, "B2GP-PLYP-D3(BJ)": 9.16, "CCSD(T)": 9.27}, {"member": "e⁻ + TaMe5 → TaMe4⁺ + CH3 + 2 e⁻", "ωB97M-V": 8.06, "PBE0-D3(BJ)": 7.91, "r²SCAN-D4": 7.77, "B2GP-PLYP-D3(BJ)": 8.0, "CCSD(T)": 8.15}], "agreement": {"margin": 0.05, "all methods": {"on_each_member's_sign": {"agree": 5, "disagree": 0}, "on_each_pair's_order": {"agree": 9, "disagree": 1}}, "PBE0-D3(BJ) against ωB97M-V": {"on_each_member's_sign": {"agree": 5, "disagree": 0}, "on_each_pair's_order": {"agree": 10, "disagree": 0}, "mean_difference": -0.196, "mean_absolute_difference_as_percent_of_the_mean_size": 2.1, "mean_absolute_difference_in_changes_between_members_as_percent_of_their_mean_size": 5.2}, "r²SCAN-D4 against ωB97M-V": {"on_each_member's_sign": {"agree": 5, "disagree": 0}, "on_each_pair's_order": {"agree": 9, "disagree": 1}, "mean_difference": -0.316, "mean_absolute_difference_as_percent_of_the_mean_size": 3.3, "mean_absolute_difference_in_changes_between_members_as_percent_of_their_mean_size": 9.0}, "B2GP-PLYP-D3(BJ) against ωB97M-V": {"on_each_member's_sign": {"agree": 5, "disagree": 0}, "on_each_pair's_order": {"agree": 10, "disagree": 0}, "mean_difference": -0.11, "mean_absolute_difference_as_percent_of_the_mean_size": 1.2, "mean_absolute_difference_in_changes_between_members_as_percent_of_their_mean_size": 4.4}, "CCSD(T) against ωB97M-V": {"on_each_member's_sign": {"agree": 5, "disagree": 0}, "on_each_pair's_order": {"agree": 10, "disagree": 0}, "mean_difference": -0.024, "mean_absolute_difference_as_percent_of_the_mean_size": 0.6, "mean_absolute_difference_in_changes_between_members_as_percent_of_their_mean_size": 9.6}}}, {"quantity": "the threshold at 0 K of dissociative attachment, with the electron on what remains, in eV", "methods_and_checks": ["A threshold is the least energy that an electron has to bring for the parts at rest, with no barrier or resonance calculated, and a negative one means that the step gives out energy. Single points in PySCF, in a triple-zeta basis with diffuse functions (quadruple zeta for CCSD(T)), on ωB97X-D3(BJ) structures, with a shared spin–orbit shift and, unless the value is vertical, zero-point energy. A member may never have been made. Each ion has the lowest form that any start reached. Other isomers weren't searched for, and may lie lower. Thresholds of attachment aren't checked against measurements."], "members": [{"member": "e⁻ + TaMe → Ta⁻ + CH3", "note": "One determinant may give only part of the spin–orbit lowering of the free Ta⁻, so thresholds that produce it may be too high.", "ωB97M-V": 2.69, "PBE0-D3(BJ)": 2.4, "r²SCAN-D4": 2.27, "B2GP-PLYP-D3(BJ)": 2.68, "CCSD(T)": 2.47}, {"member": "e⁻ + TaMe2 → TaMe⁻ + CH3", "note": "In the reference determinant of CCSD(T), TaMe2 is a mixture of spins (⟨S²⟩ is 1.10, against 0.75 for a pure doublet), which makes CCSD(T) and B2GP-PLYP-D3(BJ) less sure.", "ωB97M-V": 2.56, "PBE0-D3(BJ)": 2.46, "r²SCAN-D4": 2.48, "B2GP-PLYP-D3(BJ)": 2.57, "CCSD(T)": 2.32}, {"member": "e⁻ + TaMe3 → TaMe2⁻ + CH3", "note": "The methods disagree on the spin of TaMe2⁻: the singlet is lower in r²SCAN-D4, by up to 0.03 eV. The relaxed TaMe2⁻ is taken as the triplet in every method. The triplet of TaMe3 lies too close to its singlet to be sure of its spin. Its own record has more doubts.", "ωB97M-V": 2.66, "PBE0-D3(BJ)": 2.67, "r²SCAN-D4": 2.7, "B2GP-PLYP-D3(BJ)": 2.68, "CCSD(T)": 2.47}, {"member": "e⁻ + TaMe4 → TaMe3⁻ + CH3", "note": "The methods disagree on the spin of TaMe3⁻: the quartet is lower in PBE0-D3(BJ) and r²SCAN-D4, by up to 0.04 eV. The relaxed TaMe3⁻ is taken as the doublet in every method. TaMe4 keeps 1 imaginary mode, of up to 132i cm⁻¹, which pushing the atoms that way didn't remove. Its own record has more doubts.", "ωB97M-V": 2.84, "PBE0-D3(BJ)": 2.83, "r²SCAN-D4": 2.71, "B2GP-PLYP-D3(BJ)": 2.84, "CCSD(T)": 2.53}, {"member": "e⁻ + TaMe5 → TaMe4⁻ + CH3", "ωB97M-V": 2.17, "PBE0-D3(BJ)": 2.18, "r²SCAN-D4": 2.11, "B2GP-PLYP-D3(BJ)": 2.3, "CCSD(T)": 2.17}], "agreement": {"margin": 0.05, "all methods": {"on_each_member's_sign": {"agree": 5, "disagree": 0}, "on_each_pair's_order": {"agree": 7, "disagree": 1, "too_close_to_tell": 2}}, "PBE0-D3(BJ) against ωB97M-V": {"on_each_member's_sign": {"agree": 5, "disagree": 0}, "on_each_pair's_order": {"agree": 8, "disagree": 1, "too_close_to_tell": 1}, "mean_difference": -0.076, "mean_absolute_difference_as_percent_of_the_mean_size": 3.3, "mean_absolute_difference_in_changes_between_members_as_percent_of_their_mean_size": 48.3}, "r²SCAN-D4 against ωB97M-V": {"on_each_member's_sign": {"agree": 5, "disagree": 0}, "on_each_pair's_order": {"agree": 7, "disagree": 1, "too_close_to_tell": 2}, "mean_difference": -0.13, "mean_absolute_difference_as_percent_of_the_mean_size": 5.7, "mean_absolute_difference_in_changes_between_members_as_percent_of_their_mean_size": 67.3}, "B2GP-PLYP-D3(BJ) against ωB97M-V": {"on_each_member's_sign": {"agree": 5, "disagree": 0}, "on_each_pair's_order": {"agree": 9, "disagree": 0, "too_close_to_tell": 1}, "mean_difference": 0.03, "mean_absolute_difference_as_percent_of_the_mean_size": 1.3, "mean_absolute_difference_in_changes_between_members_as_percent_of_their_mean_size": 20.4}, "CCSD(T) against ωB97M-V": {"on_each_member's_sign": {"agree": 5, "disagree": 0}, "on_each_pair's_order": {"agree": 9, "disagree": 0, "too_close_to_tell": 1}, "mean_difference": -0.192, "mean_absolute_difference_as_percent_of_the_mean_size": 7.4, "mean_absolute_difference_in_changes_between_members_as_percent_of_their_mean_size": 45.6}}}]}